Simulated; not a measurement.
{"formula": "Li4Tl3Sn", "space_group": "I4/mmm", "property": "orbital make-up of the electronic states", "method": {"name": "r²SCAN, with Löwdin's projections of the states", "program": "our DFT code", "known_error": "In our tests on 61 crystals, our DFT code and VASP agreed within 0.05 eV on a centre and 1 point on a share nine times in ten, but another choice of orbitals often changes a share by 10 to 60% of itself, and typically moves a centre by 0.1 eV, or by 0.3 for an early metal's d and 0.7 for a metal's p."}, "notes": ["Our DFT code projects the states on free atoms' orbitals, made orthogonal by Löwdin's method, and our own script averages over energy, so counts and shares are approximate.", "A shell's centre is the mean energy of the middle 80% of its filled states, over all its element's atoms, and its marks are the means around their 10% and 90% points. Its count includes its share of the bonds, so a formally empty shell has one too.", "Energies are from the Fermi level, and states are counted down to −17 eV. A shell may have gaps between its marks, so its centre is a mean and needn't be a level. Weight in a distant band can pull a mark far out, and the centre too.", "Densities of states are of both spins, and are converged to about 5%, except beside narrow peaks and in dips. Those at the Fermi level are averaged over about 0.1 eV, so beside a steep edge they take in its tail.", "The rest of the states lies in shells that aren't named, such as most elements' outer s, or in no orbital, as between the atoms. Most metals' empty p shells aren't projected on, so their neighbours' counts and shares take in part of that weight.", "These states are calculated without spin–orbit coupling, which would split Sn 5p and Tl 6p."], "values": {"filled_shells": {"Tl 6s": {"electrons_per_atom": 1.5, "centre_eV": -6.41, "lower_mark_eV": -8.5, "upper_mark_eV": -2.6}, "Tl 6p": {"electrons_per_atom": 2.2, "centre_eV": -2.36, "lower_mark_eV": -7.1, "upper_mark_eV": -0.4}, "Sn 5s": {"electrons_per_atom": 1.5, "centre_eV": -6.97, "lower_mark_eV": -8.9, "upper_mark_eV": -3.2}, "Sn 5p": {"electrons_per_atom": 3.1, "centre_eV": -2.07, "lower_mark_eV": -5.8, "upper_mark_eV": -0.5}}, "states_at_the_fermi_level_per_eV_per_atom": 0.26, "mean_states_per_eV_per_atom_in_ranges_from_the_fermi_level": {"−1.5 to 0 eV": 0.35, "−0.3 to 0 eV": 0.31, "0 to 0.3 eV": 0.27, "0 to 1.5 eV": 0.3}, "shares_at_the_fermi_level_percent": {"Tl 6p": 63, "Sn 5p": 17, "Tl 6s": 10, "Sn 5s": 3, "the rest": 6}, "states_at_the_fermi_level_per_eV_per_atom_of_its_element": {"Tl 6s": 0.069, "Tl 6p": 0.44, "Sn 5s": 0.057, "Sn 5p": 0.36}}, "structure": {"cell": {"a": 4.994, "c": 13.261}, "sites": [["Li", "8g", 0, 0.5, 0.1236], ["Tl", "2a", 0, 0, 0], ["Tl", "4e", 0, 0, 0.2535], ["Sn", "2b", 0, 0, 0.5]], "relaxed_in": "r²SCAN", "starting_structure": "a calculated one from the Alexandria database"}, "ground_state": {"method": "r²SCAN", "program": "our DFT code", "energy_above_hull_meV_per_atom": 15, "magnetic_order": "none"}, "notes_on_the_results": {"notes": ["Within 1.5 eV of the Fermi level the density of states, per eV and atom and averaged over about 0.1 eV, is highest (0.40) at −0.40 eV. Within 1.5 eV of the Fermi level it is lowest (0.24) at +1.05 eV.", "The remaining notes are on the crystal's structure and ground state.", "Spin–orbit coupling takes the ground state's density of states at the Fermi level from 0.26 to 0.20 per eV per atom."]}, "run_times": {"this_property": ["Our DFT code, r²SCAN single point with density of states (8 atoms, 8×8×8 k-mesh, 14×14×14 k-mesh for the density of states): 6 s on 16 vCPUs (AMD EPYC)."]}}